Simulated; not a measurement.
{"formula": "Y3TeO7", "space_group": "Cmcm", "property": "Bader charges", "method": {"name": "r²SCAN, with Bader's analysis of the density", "program": "our DFT code", "known_error": "In our tests on over 100 crystals, our DFT code's and VASP's mean charges of an element differed by 0.01 e in the median, and by about 0.3 e at most, in perchlorates, where our DFT code's match a calculation with all the electrons."}, "notes": ["Sites are numbered by element in the order of the structure's list, and are given only where an element's atoms differ by 0.05 e or more.", "A Bader charge is not an oxidation state: in a salt it's usually smaller, and in an alloy it also counts how the atoms share the space.", "Our own script averages the atoms' charges, and gives any maximum of the density on a bond between two like atoms of a non-metal or metalloid to those atoms.", "Electrons between the atoms, as in an electride, count as an atom's unless the density has a maximum there.", "The values leave out spin–orbit coupling."], "caution": "The crystal's structure or ground state is in some doubt; see the notes after the results.", "values": {"mean_charges_e": {"Y": 2.26, "Te": 2.86, "O": -1.38}, "charges_of_unlike_sites_e": {"O1": -1.45, "O2": -1.3, "O3": -1.48, "O4": -1.35}, "mean_basin_volumes_Å3": {"Y": 12.6, "Te": 11.1, "O": 14.4}}, "structure": {"cell": {"a": 7.472, "b": 10.55, "c": 7.584}, "sites": [["Y", "4a", 0, 0, 0], ["Y", "8g", 0.235, 0.2643, 0.25], ["Te", "4b", 0, 0.5, 0], ["O", "4c", 0, 0.1386, 0.25], ["O", "4c", 0, 0.4322, 0.25], ["O", "4c", 0, 0.8696, 0.25], ["O", "16h", 0.2038, 0.3743, 0.5285]], "relaxed_in": "r²SCAN", "starting_structure": "a calculated one from the Alexandria database"}, "ground_state": {"method": "r²SCAN", "program": "our DFT code", "energy_above_hull_meV_per_atom": 125, "magnetic_order": "none"}, "notes_on_the_results": {"notes": ["The remaining notes are on the crystal's structure and ground state.", "The crystal's relaxation began in space group C222_1 with 22 atoms in the primitive cell, and ended within 0.03 Å of the higher symmetry of space group Cmcm.", "The ground state's Fermi level lies about 0.8 eV above a gap of about 1.7 eV, with 2 electrons between them for every 22 atoms, and about 0.8 eV below a gap of about 1.3 eV, with 2 holes between them for every 22 atoms.", "By the formula's charges, its Te has a partly filled s shell, so in the real crystal those ions may split into two valences and open a gap. In our tests BaBiO₃, SrBiO₃ and BiO₂ were metals with one Bi site, but had gaps in lower forms with two."]}, "run_times": {"this_property": ["Our DFT code, r²SCAN single point with Bader charges (22 atoms, 300 k-points): 24 s on 16 vCPUs (AMD EPYC)."]}}